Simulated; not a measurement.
{"film": "hydrogenated amorphous silicon, with 10% H", "gas": "H₂O", "bond": "Si–H", "reaction": "Si–H + H₂O → Si–OH + H₂", "method": "Plane-wave PAW DFT in VASP 6.6.1, at Γ, in fixed periodic cells with one molecule and no spin. The learned potential PET-MAD, with D3(BJ), proposed paths from each bond's roomiest sides, chose the bonds that DFT repeats, and chose the optimiser's steps. r²SCAN+rVV10 converged every minimum and saddle on its own forces at 400 eV, and relaxed down both sides of each saddle. Vibrations, and the energies that an outcome or a doubt quotes, are also at those settings. The other energies are single points at those structures, at 600 eV and with harder PAW datasets for most non-metals, in r²SCAN+rVV10, r²SCAN, rev-vdW-DF2 and PBE0-D3(BJ), of which the last three may prefer other structures. The top and the products were also tried as a triplet and with opposed spins, in r²SCAN+rVV10.", "cells": "The film is modelled by 6 periodic cells, with no surface, which were chosen from 20 for a low energy, a wide gap and few dangling bonds. First learned NEP potentials quenched them from the melt at a median of about 20 K/ps and a chosen density, with springs against gas molecules, and the learned PET-MAD-S 1.6 annealed those. r²SCAN, in an earlier build of our DFT code, then aged each by keeping whichever of over 100 local disturbances lowered it, and r²SCAN+rVV10 relaxed it to zero stress. This record uses 3 of them, with their atoms relaxed again in VASP.", "atoms_in_a_cell": {"H": 12, "Si": 108}, "check_against_measurements": "These reactions missed our check against the literature, which is thin, and covers only H₂O and H₂ at Si–O, Ge–O, Si–Si and Si–N. With zero-point energies, r²SCAN+rVV10's lowest energies of reaction were 0.5 to 1.6 eV under four measured enthalpies, in silica, a sodium silicate and amorphous silicon, with one sign right. That mean error of 1.1 eV, or 530% of their size, misses both our first mark of 35% and the looser 0.3 eV that replaced it. Looking afterwards, we found each measured value between our lowest and typical ones, so these quickly made cells' most strained bonds are probably weaker than those that such measurements see. Only two of three measured orders were right, as H₂ came out harder to free from silicon than from its nitride. Two barriers met their mark of 25% on average, which says little: H₂'s release from silicon was 36% too high, and SiO₂'s typical barrier for H₂O matched a value that a model only extrapolates from the growth of cracks.", "known_errors": "In 14 such reactions of small molecules, all four functionals put the top too low against CCSD(T), by 0.16 to 0.23 eV on average (12 to 18%). So their agreement doesn't bound the error, and a rate may be 10³ to 10⁴ times too high at 25 °C, though tunnelling would raise the true one. Their energies of reaction were 0.03 to 0.05 eV off (4 to 8%). At 26 bonds in films, none of them a sulphide or selenide, our second DFT code agreed in r²SCAN+rVV10 to about 0.01 eV (1 to 2%). So did a 2×2×2 mesh, but for In₂O₃ and silicon's Si–Si, where it was 0.05 to 0.08 eV higher (3 to 13%). The search can miss the molecule's lowest pose near a bond, which leaves a barrier too low. The rest is by the learned potential. In a cell twice as wide, tops moved by 0.05 eV on average (3%) and products by 0.08 eV (13%), mostly down. The choice of random bonds leaves a typical value unsure by about 0.2 eV (11% of a top, and 27% of an energy of reaction), and a lowest value depends on these cells' few most strained bonds. In eight cases of silicon's compounds with no metal, a search with twice the effort moved no lowest or median top or energy of reaction by over 0.07 eV (7% of their mean size).", "definitions": "The molecule H–Y splits across one of the film's bonds M–X, to give M–Y and X–H. Here M is Si, X is H, and Y is the molecule's O. Energies over the free gas include the strain of making room in a cell of fixed volume, which a surface would spare, and which can outweigh the bonds' own energies in a dense film or for a large molecule. The molecule reacts alone, inside the film. A second molecule, a surface, a charge or a radical can lower the barrier greatly. Other reactions, as where H goes to an atom that isn't bonded to M, weren't searched, and may be easier or end lower. These products too may lie lower once they have moved further apart. The top is the path's highest saddle, and the barrier counts from the lowest minimum found before it, which is usually the intact molecule near the bond or bound to M. Its way through the film to that minimum isn't included, and may be the slower step. The potential also proposed other forms of the molecule and of the products near the path's two ends, and the ways between those and the path weren't followed. The energy of reaction is that of the products' lowest form found, with the molecule that leaves taken to the gas. Where the film relaxed lower once the gas was taken away, energies count from that. Rates are for one bond, by harmonic transition-state theory, with no tunnelling or back reaction. Only the molecule, M, X and X's own H vibrate, none more softly than 60 cm⁻¹. A prefactor goes with the barrier as given, and so holds the zero-point term. The rate at 1 bar is the rate once there times the chance that a molecule is there, in equilibrium with an ideal gas, and free energies have each gas at 1 bar. The film needn't last at these temperatures.", "search": "The cells have 36 such bonds. The potential searched 24 at random, and 12 more whose tops or products were their cell's lowest in a quicker look at the rest. At the random ones it found a saddle at 24. Those counts aren't DFT's.", "summary_eV": {"the lowest top over the free gas": {"r²SCAN+rVV10": 1.11, "r²SCAN": 1.33, "rev-vdW-DF2": 1.06, "PBE0-D3(BJ)": 1.25}, "the barrier at the bond with the lowest top": {"r²SCAN+rVV10": 1.61, "r²SCAN": 1.63, "rev-vdW-DF2": 1.54, "PBE0-D3(BJ)": 1.69}, "the lowest energy of reaction": {"r²SCAN+rVV10": -0.78, "r²SCAN": -0.68, "rev-vdW-DF2": -0.74, "PBE0-D3(BJ)": -0.62}, "a typical top over the free gas": {"r²SCAN+rVV10": 1.47, "r²SCAN": 1.67, "rev-vdW-DF2": 1.48, "PBE0-D3(BJ)": 1.54, "note": "It's over 3 bonds."}, "a typical barrier": {"r²SCAN+rVV10": 1.16, "r²SCAN": 1.17, "rev-vdW-DF2": 1.12, "PBE0-D3(BJ)": 1.25, "note": "It's over 3 bonds."}, "a typical energy of reaction": {"r²SCAN+rVV10": -0.6, "r²SCAN": -0.5, "rev-vdW-DF2": -0.54, "PBE0-D3(BJ)": -0.44, "note": "It's over 3 bonds."}}, "methods_agree_on": {"the sign of the lowest energy of reaction": true, "the sign of a typical energy of reaction": true, "the order of the bonds' tops": true, "the order of their energies of reaction": true}, "bonds": [{"cell": 1, "atoms_M_and_X": [51, 10], "chosen_for": "being typical", "outcome": "The path has one saddle.", "over_the_free_gas_and_the_bare_film_eV": {"before the top": {"r²SCAN+rVV10": -0.01, "r²SCAN": 0.19, "rev-vdW-DF2": 0.08, "PBE0-D3(BJ)": 0.0}, "top": {"r²SCAN+rVV10": 1.32, "r²SCAN": 1.52, "rev-vdW-DF2": 1.32, "PBE0-D3(BJ)": 1.39}, "products": {"r²SCAN+rVV10": -0.66, "r²SCAN": -0.56, "rev-vdW-DF2": -0.61, "PBE0-D3(BJ)": -0.52}}, "barrier_eV": {"r²SCAN+rVV10": 1.32, "r²SCAN": 1.33, "rev-vdW-DF2": 1.24, "PBE0-D3(BJ)": 1.39}, "r²SCAN+rVV10": {"zero-point_energies_to_add_eV": {"before the top": 0.07, "top": -0.06, "products": -0.15}, "top's_imaginary_wavenumber_with_the_rest_of_the_film_held_per_cm": 1224, "bare_film": {"M's_neighbours_Å": "H 1.49, H 1.50, Si 2.31, Si 2.34", "X's_neighbours_Å": "Si 1.50", "distances_Å": {"M–X": 1.5}, "Bader_charges": {"M": 1.39, "X": -0.64}, "gap_at_Γ_eV": {"r²SCAN+rVV10": 1.17, "PBE0-D3(BJ)": 2.23}}, "before the top": {"distances_Å": {"M–X": 1.5, "M–Y": 3.27, "Y–H": 0.97, "X–H": 1.73}, "Bader_charges": {"M": 1.24, "X": -0.65, "Y": -1.25, "H": 0.6}, "Y's_neighbours_Å": "H 0.97, H 0.97", "gap_at_Γ_eV": {"r²SCAN+rVV10": 1.18, "PBE0-D3(BJ)": 2.25}}, "top": {"distances_Å": {"M–X": 1.79, "M–Y": 1.83, "Y–H": 1.15, "X–H": 1.16}, "Bader_charges": {"M": 1.5, "X": -0.53, "Y": -1.37, "H": 0.48}, "gap_at_Γ_eV": {"r²SCAN+rVV10": 1.16, "PBE0-D3(BJ)": 2.22}}, "products": {"distances_Å": {"M–Y": 1.66}, "Bader_charges": {"M": 1.57, "Y": -1.45}, "Y's_neighbours_Å": "H 0.97, Si 1.66", "gap_at_Γ_eV": {"r²SCAN+rVV10": 1.17, "PBE0-D3(BJ)": 2.24}}, "atoms_about_M_at_the_top_Å": "Si(M) 0.00 0.00 0.00; H -1.00 1.12 0.20; H(X) 1.53 -0.85 -0.35; O(Y) 1.22 1.22 -0.61; H(H) 1.82 0.25 -0.58; Si -0.12 -1.21 1.96; Si -1.17 -1.56 -1.31; H 1.55 1.89 0.02; H 0.51 0.07 -2.66; H -1.02 -2.25 1.34; H 2.72 2.11 1.22; Si 4.00 1.31 1.14; Si 4.59 0.74 -1.11", "rates": {"25 °C": {"log10_prefactor_per_s": 14.4, "log10_rate_once_there_per_s": -7.9, "log10_rate_at_1_bar_per_s": -15.9, "its_range_over_the_methods": [-19.3, -15.9], "free_energy_of_reaction_eV": -0.68}, "400 °C": {"log10_prefactor_per_s": 13.0, "log10_rate_once_there_per_s": 3.2, "log10_rate_at_1_bar_per_s": -4.2, "its_range_over_the_methods": [-5.7, -4.2], "free_energy_of_reaction_eV": -0.57}, "900 °C": {"log10_prefactor_per_s": 12.6, "log10_rate_once_there_per_s": 6.9, "log10_rate_at_1_bar_per_s": 0.0, "its_range_over_the_methods": [-0.8, 0.0], "free_energy_of_reaction_eV": -0.48}}}}, {"cell": 1, "atoms_M_and_X": [92, 7], "chosen_for": "a low top", "outcome": "The path has one saddle. The molecule rests on another atom than M, and the barrier includes its move from there, where it may split more easily.", "over_the_free_gas_and_the_bare_film_eV": {"before the top": {"r²SCAN+rVV10": -0.57, "r²SCAN": -0.35, "rev-vdW-DF2": -0.59, "PBE0-D3(BJ)": -0.62}, "top": {"r²SCAN+rVV10": 1.4, "r²SCAN": 1.62, "rev-vdW-DF2": 1.34, "PBE0-D3(BJ)": 1.48}, "products": {"r²SCAN+rVV10": -0.67, "r²SCAN": -0.57, "rev-vdW-DF2": -0.62, "PBE0-D3(BJ)": -0.5}}, "barrier_eV": {"r²SCAN+rVV10": 1.97, "r²SCAN": 1.97, "rev-vdW-DF2": 1.93, "PBE0-D3(BJ)": 2.1}, "r²SCAN+rVV10": {"zero-point_energies_to_add_eV": {"before the top": 0.08, "top": -0.01, "products": -0.15}, "top's_imaginary_wavenumber_with_the_rest_of_the_film_held_per_cm": 184, "bare_film": {"M's_neighbours_Å": "H 1.50, Si 2.32, Si 2.37, Si 2.38", "X's_neighbours_Å": "Si 1.50", "distances_Å": {"M–X": 1.5}, "Bader_charges": {"M": 0.62, "X": -0.62}, "gap_at_Γ_eV": {"r²SCAN+rVV10": 1.17, "PBE0-D3(BJ)": 2.23}}, "before the top": {"distances_Å": {"M–X": 1.5, "M–Y": 4.33, "Y–H": 0.98, "X–H": 3.1}, "Bader_charges": {"M": 0.51, "X": -0.63, "Y": -1.36, "H": 0.66}, "Y's_neighbours_Å": "H 0.98, H 0.98, Si 2.00", "other_bonds_changed": {"made": {"Si–O(Y)": 1}}, "gap_at_Γ_eV": {"r²SCAN+rVV10": 1.08, "PBE0-D3(BJ)": 2.12}}, "top": {"distances_Å": {"M–X": 2.29, "M–Y": 1.87, "Y–H": 0.99, "X–H": 1.7}, "Bader_charges": {"M": 0.24, "X": -0.6, "Y": -1.41, "H": 0.64}, "other_bonds_changed": {"made": {"H(X)–Si": 1}}, "gap_at_Γ_eV": {"r²SCAN+rVV10": 0.55, "PBE0-D3(BJ)": 1.46}}, "products": {"distances_Å": {"M–Y": 1.67}, "Bader_charges": {"M": 0.81, "Y": -1.44}, "Y's_neighbours_Å": "H 0.97, Si 1.67", "gap_at_Γ_eV": {"r²SCAN+rVV10": 1.17, "PBE0-D3(BJ)": 2.24}}, "atoms_about_M_at_the_top_Å": "Si(M) 0.00 0.00 0.00; O(Y) -1.09 -1.49 -0.30; H(X) -1.50 0.28 -1.71; Si 1.62 -0.92 1.38; Si 1.28 0.52 -1.91; Si -1.38 0.96 1.67; H(H) -1.67 -1.29 -1.09; H -0.71 -2.39 -0.39; Si -1.71 1.16 -3.09; Si -2.63 2.85 -1.62; H -1.53 -3.65 -1.50; Si -1.30 -0.84 -4.19; H -3.75 -2.60 -0.66", "rates": {"25 °C": {"log10_prefactor_per_s": 14.0, "log10_rate_once_there_per_s": -19.3, "log10_rate_at_1_bar_per_s": -19.4, "its_range_over_the_methods": [-21.9, -18.6], "free_energy_of_reaction_eV": -0.69}, "400 °C": {"log10_prefactor_per_s": 13.4, "log10_rate_once_there_per_s": -1.4, "log10_rate_at_1_bar_per_s": -5.1, "its_range_over_the_methods": [-6.7, -4.7], "free_energy_of_reaction_eV": -0.61}, "900 °C": {"log10_prefactor_per_s": 13.2, "log10_rate_once_there_per_s": 4.7, "log10_rate_at_1_bar_per_s": -0.4, "its_range_over_the_methods": [-1.4, -0.2], "free_energy_of_reaction_eV": -0.54}}}}, {"cell": 1, "atoms_M_and_X": [108, 2], "chosen_for": "low products", "outcome": "The path has one saddle.", "over_the_free_gas_and_the_bare_film_eV": {"before the top": {"r²SCAN+rVV10": -0.18, "r²SCAN": 0.02, "rev-vdW-DF2": -0.13, "PBE0-D3(BJ)": -0.13}, "top": {"r²SCAN+rVV10": 1.22, "r²SCAN": 1.43, "rev-vdW-DF2": 1.17, "PBE0-D3(BJ)": 1.32}, "products": {"r²SCAN+rVV10": -0.71, "r²SCAN": -0.62, "rev-vdW-DF2": -0.67, "PBE0-D3(BJ)": -0.55}}, "barrier_eV": {"r²SCAN+rVV10": 1.4, "r²SCAN": 1.41, "rev-vdW-DF2": 1.3, "PBE0-D3(BJ)": 1.46}, "r²SCAN+rVV10": {"zero-point_energies_to_add_eV": {"before the top": 0.04, "top": -0.07, "products": -0.15}, "top's_imaginary_wavenumber_with_the_rest_of_the_film_held_per_cm": 1289, "bare_film": {"M's_neighbours_Å": "H 1.50, Si 2.32, Si 2.36, Si 2.37", "X's_neighbours_Å": "Si 1.50", "distances_Å": {"M–X": 1.5}, "Bader_charges": {"M": 0.71, "X": -0.63}, "gap_at_Γ_eV": {"r²SCAN+rVV10": 1.17, "PBE0-D3(BJ)": 2.23}}, "before the top": {"distances_Å": {"M–X": 1.49, "M–Y": 3.88, "Y–H": 0.97, "X–H": 2.46}, "Bader_charges": {"M": 0.74, "X": -0.62, "Y": -1.24, "H": 0.61}, "Y's_neighbours_Å": "H 0.97, H 0.97", "gap_at_Γ_eV": {"r²SCAN+rVV10": 1.17, "PBE0-D3(BJ)": 2.23}}, "top": {"distances_Å": {"M–X": 1.75, "M–Y": 1.85, "Y–H": 1.15, "X–H": 1.13}, "Bader_charges": {"M": 0.89, "X": -0.53, "Y": -1.36, "H": 0.49}, "gap_at_Γ_eV": {"r²SCAN+rVV10": 1.19, "PBE0-D3(BJ)": 2.25}}, "products": {"distances_Å": {"M–Y": 1.67}, "Bader_charges": {"M": 0.97, "Y": -1.43}, "Y's_neighbours_Å": "H 0.97, Si 1.67", "gap_at_Γ_eV": {"r²SCAN+rVV10": 1.16, "PBE0-D3(BJ)": 2.23}}, "atoms_about_M_at_the_top_Å": "Si(M) 0.00 0.00 0.00; H(X) 0.10 1.10 -1.36; O(Y) -0.98 -0.67 -1.43; H(H) -0.47 0.27 -1.86; Si 2.32 -0.01 0.30; Si -0.85 1.94 1.06; Si 0.02 -2.10 1.23; H -0.88 -1.57 -1.80; H -2.07 -0.64 1.62; H -2.43 1.76 -1.56; H 1.42 -0.62 -3.49", "rates": {"25 °C": {"log10_prefactor_per_s": 13.5, "log10_rate_once_there_per_s": -10.1, "log10_rate_at_1_bar_per_s": -14.0, "its_range_over_the_methods": [-17.6, -13.1], "free_energy_of_reaction_eV": -0.74}, "400 °C": {"log10_prefactor_per_s": 12.2, "log10_rate_once_there_per_s": 1.7, "log10_rate_at_1_bar_per_s": -3.2, "its_range_over_the_methods": [-4.8, -2.8], "free_energy_of_reaction_eV": -0.67}, "900 °C": {"log10_prefactor_per_s": 11.7, "log10_rate_once_there_per_s": 5.7, "log10_rate_at_1_bar_per_s": 0.7, "its_range_over_the_methods": [-0.2, 0.9], "free_energy_of_reaction_eV": -0.61}}}}, {"cell": 2, "atoms_M_and_X": [19, 1], "chosen_for": "being typical", "outcome": "The path has one saddle.", "over_the_free_gas_and_the_bare_film_eV": {"before the top": {"r²SCAN+rVV10": 0.48, "r²SCAN": 0.69, "rev-vdW-DF2": 0.52, "PBE0-D3(BJ)": 0.47}, "top": {"r²SCAN+rVV10": 1.46, "r²SCAN": 1.67, "rev-vdW-DF2": 1.47, "PBE0-D3(BJ)": 1.52}, "products": {"r²SCAN+rVV10": -0.61, "r²SCAN": -0.51, "rev-vdW-DF2": -0.55, "PBE0-D3(BJ)": -0.46}}, "barrier_eV": {"r²SCAN+rVV10": 0.98, "r²SCAN": 0.99, "rev-vdW-DF2": 0.95, "PBE0-D3(BJ)": 1.06}, "r²SCAN+rVV10": {"zero-point_energies_to_add_eV": {"before the top": 0.09, "top": -0.06, "products": -0.14}, "top's_imaginary_wavenumber_with_the_rest_of_the_film_held_per_cm": 1234, "bare_film": {"M's_neighbours_Å": "H 1.49, H 1.49, Si 2.34, Si 2.36", "X's_neighbours_Å": "Si 1.49", "distances_Å": {"M–X": 1.49}, "Bader_charges": {"M": 1.34, "X": -0.63}, "gap_at_Γ_eV": {"r²SCAN+rVV10": 1.36, "PBE0-D3(BJ)": 2.44}}, "before the top": {"distances_Å": {"M–X": 1.49, "M–Y": 2.87, "Y–H": 0.98, "X–H": 2.12}, "Bader_charges": {"M": 1.23, "X": -0.64, "Y": -1.28, "H": 0.61}, "Y's_neighbours_Å": "H 0.98, H 0.98", "gap_at_Γ_eV": {"r²SCAN+rVV10": 1.31, "PBE0-D3(BJ)": 2.39}}, "top": {"distances_Å": {"M–X": 1.73, "M–Y": 1.83, "Y–H": 1.15, "X–H": 1.14}, "Bader_charges": {"M": 1.59, "X": -0.55, "Y": -1.37, "H": 0.49}, "gap_at_Γ_eV": {"r²SCAN+rVV10": 1.34, "PBE0-D3(BJ)": 2.42}}, "products": {"distances_Å": {"M–Y": 1.66}, "Bader_charges": {"M": 1.56, "Y": -1.47}, "Y's_neighbours_Å": "H 0.97, Si 1.66", "gap_at_Γ_eV": {"r²SCAN+rVV10": 1.34, "PBE0-D3(BJ)": 2.42}}, "atoms_about_M_at_the_top_Å": "Si(M) 0.00 0.00 0.00; H 0.34 -1.45 0.12; H(X) -1.64 -0.53 0.17; O(Y) -0.98 0.77 -1.34; H(H) -1.74 0.20 -0.70; Si -0.02 1.02 2.10; Si 2.05 0.38 -1.17; H -1.07 1.75 -1.31; H -0.34 -1.76 -1.96; H -1.37 -1.73 2.29; H -1.21 2.99 0.03; H -3.22 1.54 -0.31; H -3.36 -0.01 -1.44; Si -3.79 1.43 1.07", "rates": {"25 °C": {"log10_prefactor_per_s": 15.1, "log10_rate_once_there_per_s": -1.4, "log10_rate_at_1_bar_per_s": -18.4, "its_range_over_the_methods": [-22.0, -18.4], "free_energy_of_reaction_eV": -0.61}, "400 °C": {"log10_prefactor_per_s": 13.8, "log10_rate_once_there_per_s": 6.5, "log10_rate_at_1_bar_per_s": -5.3, "its_range_over_the_methods": [-6.9, -5.3], "free_energy_of_reaction_eV": -0.5}, "900 °C": {"log10_prefactor_per_s": 13.4, "log10_rate_once_there_per_s": 9.2, "log10_rate_at_1_bar_per_s": -0.6, "its_range_over_the_methods": [-1.5, -0.6], "free_energy_of_reaction_eV": -0.38}}}}, {"cell": 3, "atoms_M_and_X": [80, 1], "chosen_for": "a low top", "outcome": "The path has one saddle. The barrier counts from another minimum of the molecule's, which lies 1.08 eV under the path's start.", "over_the_free_gas_and_the_bare_film_eV": {"before the top": {"r²SCAN+rVV10": -0.5, "r²SCAN": -0.3, "rev-vdW-DF2": -0.48, "PBE0-D3(BJ)": -0.44}, "top": {"r²SCAN+rVV10": 1.11, "r²SCAN": 1.33, "rev-vdW-DF2": 1.06, "PBE0-D3(BJ)": 1.25}, "products": {"r²SCAN+rVV10": -0.78, "r²SCAN": -0.68, "rev-vdW-DF2": -0.74, "PBE0-D3(BJ)": -0.62}}, "barrier_eV": {"r²SCAN+rVV10": 1.61, "r²SCAN": 1.63, "rev-vdW-DF2": 1.54, "PBE0-D3(BJ)": 1.69}, "r²SCAN+rVV10": {"zero-point_energies_to_add_eV": {"before the top": 0.03, "top": -0.06, "products": -0.15}, "top's_imaginary_wavenumber_with_the_rest_of_the_film_held_per_cm": 1238, "bare_film": {"M's_neighbours_Å": "H 1.50, Si 2.30, Si 2.32, Si 2.32", "X's_neighbours_Å": "Si 1.50", "distances_Å": {"M–X": 1.5}, "Bader_charges": {"M": 0.93, "X": -0.64}, "gap_at_Γ_eV": {"r²SCAN+rVV10": 1.25, "PBE0-D3(BJ)": 2.33}}, "before the top": {"distances_Å": {"M–X": 1.5, "M–Y": 4.01, "Y–H": 0.97, "X–H": 3.47}, "Bader_charges": {"M": 0.76, "X": -0.64, "Y": -1.25, "H": 0.61}, "Y's_neighbours_Å": "H 0.97, H 0.97", "gap_at_Γ_eV": {"r²SCAN+rVV10": 1.24, "PBE0-D3(BJ)": 2.32}}, "top": {"distances_Å": {"M–X": 1.77, "M–Y": 1.86, "Y–H": 1.14, "X–H": 1.16}, "Bader_charges": {"M": 0.94, "X": -0.55, "Y": -1.36, "H": 0.5}, "gap_at_Γ_eV": {"r²SCAN+rVV10": 1.2, "PBE0-D3(BJ)": 2.27}}, "products": {"distances_Å": {"M–Y": 1.66}, "Bader_charges": {"M": 1.03, "Y": -1.47}, "Y's_neighbours_Å": "H 0.97, Si 1.66", "gap_at_Γ_eV": {"r²SCAN+rVV10": 1.28, "PBE0-D3(BJ)": 2.35}}, "atoms_about_M_at_the_top_Å": "Si(M) 0.00 0.00 0.00; H(X) -1.30 0.93 -0.77; O(Y) -1.49 -0.03 1.11; H(H) -1.84 0.53 0.18; Si 1.06 1.96 0.55; Si 0.76 -0.77 -2.04; Si 1.36 -1.49 1.36; H -1.93 -0.90 1.28; H -3.42 -0.48 -0.72", "rates": {"25 °C": {"log10_prefactor_per_s": 12.5, "log10_rate_once_there_per_s": -14.7, "log10_rate_at_1_bar_per_s": -14.7, "its_range_over_the_methods": [-16.1, -13.6], "free_energy_of_reaction_eV": -0.81}, "400 °C": {"log10_prefactor_per_s": 11.1, "log10_rate_once_there_per_s": -0.9, "log10_rate_at_1_bar_per_s": -2.6, "its_range_over_the_methods": [-4.3, -2.3], "free_energy_of_reaction_eV": -0.73}, "900 °C": {"log10_prefactor_per_s": 10.7, "log10_rate_once_there_per_s": 3.8, "log10_rate_at_1_bar_per_s": 0.9, "its_range_over_the_methods": [0.0, 1.1], "free_energy_of_reaction_eV": -0.67}}}}, {"cell": 3, "atoms_M_and_X": [81, 9], "chosen_for": "being typical", "outcome": "The path has one saddle.", "over_the_free_gas_and_the_bare_film_eV": {"before the top": {"r²SCAN+rVV10": 0.43, "r²SCAN": 0.64, "rev-vdW-DF2": 0.48, "PBE0-D3(BJ)": 0.39}, "top": {"r²SCAN+rVV10": 1.62, "r²SCAN": 1.83, "rev-vdW-DF2": 1.64, "PBE0-D3(BJ)": 1.7}, "products": {"r²SCAN+rVV10": -0.52, "r²SCAN": -0.42, "rev-vdW-DF2": -0.46, "PBE0-D3(BJ)": -0.35}}, "barrier_eV": {"r²SCAN+rVV10": 1.19, "r²SCAN": 1.19, "rev-vdW-DF2": 1.16, "PBE0-D3(BJ)": 1.31}, "r²SCAN+rVV10": {"zero-point_energies_to_add_eV": {"before the top": 0.08, "top": -0.05, "products": -0.15}, "top's_imaginary_wavenumber_with_the_rest_of_the_film_held_per_cm": 1199, "bare_film": {"M's_neighbours_Å": "H 1.49, H 1.49, Si 2.30, Si 2.30", "X's_neighbours_Å": "Si 1.49", "distances_Å": {"M–X": 1.49}, "Bader_charges": {"M": 1.36, "X": -0.63}, "gap_at_Γ_eV": {"r²SCAN+rVV10": 1.25, "PBE0-D3(BJ)": 2.33}}, "before the top": {"distances_Å": {"M–X": 1.48, "M–Y": 3.26, "Y–H": 0.97, "X–H": 2.02}, "Bader_charges": {"M": 1.36, "X": -0.65, "Y": -1.29, "H": 0.62}, "Y's_neighbours_Å": "H 0.97, H 0.97", "gap_at_Γ_eV": {"r²SCAN+rVV10": 1.28, "PBE0-D3(BJ)": 2.35}}, "top": {"distances_Å": {"M–X": 1.72, "M–Y": 1.84, "Y–H": 1.13, "X–H": 1.18}, "Bader_charges": {"M": 1.69, "X": -0.56, "Y": -1.38, "H": 0.5}, "gap_at_Γ_eV": {"r²SCAN+rVV10": 1.2, "PBE0-D3(BJ)": 2.28}}, "products": {"distances_Å": {"M–Y": 1.66}, "Bader_charges": {"M": 1.54, "Y": -1.47}, "Y's_neighbours_Å": "H 0.97, Si 1.66", "gap_at_Γ_eV": {"r²SCAN+rVV10": 1.26, "PBE0-D3(BJ)": 2.33}}, "atoms_about_M_at_the_top_Å": "Si(M) 0.00 0.00 0.00; H 1.40 -0.51 -0.10; H(X) 0.64 1.60 -0.02; O(Y) -0.68 0.84 -1.49; H(H) 0.03 1.59 -1.03; Si -0.88 0.62 2.03; Si -1.36 -1.84 -0.63; H -0.39 0.50 -2.37; H 0.57 -2.23 1.30; H 1.89 1.26 -1.62; H -2.09 2.35 -0.08; H -0.59 2.05 2.34; H -0.32 3.24 -1.03; Si -0.65 4.01 -2.25", "rates": {"25 °C": {"log10_prefactor_per_s": 14.6, "log10_rate_once_there_per_s": -5.6, "log10_rate_at_1_bar_per_s": -21.4, "its_range_over_the_methods": [-24.9, -21.4], "free_energy_of_reaction_eV": -0.52}, "400 °C": {"log10_prefactor_per_s": 13.2, "log10_rate_once_there_per_s": 4.3, "log10_rate_at_1_bar_per_s": -6.8, "its_range_over_the_methods": [-8.3, -6.8], "free_energy_of_reaction_eV": -0.4}, "900 °C": {"log10_prefactor_per_s": 12.8, "log10_rate_once_there_per_s": 7.6, "log10_rate_at_1_bar_per_s": -1.6, "its_range_over_the_methods": [-2.5, -1.6], "free_energy_of_reaction_eV": -0.28}}}}], "run_times": ["r²SCAN+rVV10 relaxation of the film alone, in VASP, 3 runs (120 atoms): 260 to 339 s each on 16 vCPUs (AMD EPYC, Intel Xeon).", "a search for the reaction's paths with the learned potential PET-MAD and D3(BJ), 3 runs (123 atoms): 2,150 to 4,570 s each on 8 vCPUs (AMD EPYC).", "r²SCAN+rVV10 search for the saddle and its two sides, in VASP, with the learned potential PET-MAD choosing the steps, 6 runs (123 atoms): 3,095 to 4,787 s each on 16 vCPUs (AMD EPYC, Intel Xeon).", "r²SCAN+rVV10 relaxation of the products, in VASP, with the learned potential PET-MAD choosing the steps, 12 runs (121 atoms): 262 to 1,110 s each on 16 vCPUs (AMD EPYC, Intel Xeon).", "single points in r²SCAN+rVV10, then rev-vdW-DF2, then r²SCAN, then PBE0-D3(BJ), in VASP, 23 runs (2 to 123 atoms): 158 to 4,158 s each on 16 vCPUs (AMD EPYC, Intel Xeon).", "r²SCAN+rVV10 vibrations of the reacting atoms, by finite differences, in VASP, 24 runs (120 to 123 atoms): 581 to 3,614 s each on 16 vCPUs (AMD EPYC, Intel Xeon).", "r²SCAN+rVV10 single points with no spin, opposed spins and as a triplet, in VASP, 12 runs (121 to 123 atoms): 884 to 1,709 s each on 16 vCPUs (AMD EPYC, Intel Xeon).", "r²SCAN+rVV10 single points with no spin, as a triplet and with opposed spins on the triplet's largest moments, in VASP (123 atoms): 1,351 s on 16 vCPUs (AMD EPYC).", "r²SCAN+rVV10 relaxation of the film once the gas is taken out, in VASP, with the learned potential PET-MAD choosing the steps, 6 runs (120 atoms): 359 to 489 s each on 16 vCPUs (AMD EPYC, Intel Xeon).", "r²SCAN+rVV10 relaxation and vibrations of the free gas, in VASP, 2 runs (2 to 3 atoms): 198 to 507 s each on 16 vCPUs (AMD EPYC, Intel Xeon)."]}